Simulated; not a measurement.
{"formula": "Ba2As", "space_group": "Cmc2_1", "property": "magnetic ground state among collinear orders", "method": {"name": "r²SCAN+rVV10", "program": "dft", "known_error": "On insulators without a U in our tests, it told rightly whether a magnet has a net moment or is an antiferromagnet in 124 of 135, missed measured ordered moments by 0.4 μB on average, and gave an order to 9 of 22 that really have none. Its competing phases and elements may have used any of our builds. Put on one zero, their energies agreed within 0.13 meV per atom in nine of ten, but about one magnetic run in fifty ended in another state."}, "notes": ["The moments are spins alone, and a site's is that within a sphere whose radius is about 0.4 of its atom's shortest bond.", "A label such as Ba2 counts that element's sites, in the structure's order."], "caution": "Some of these results are doubtful; see the notes after them.", "structure": {"cell": {"a": 4.577, "b": 14.354, "c": 7.5}, "sites": [["Ba", "4a", 0, 0.0046, 0], ["Ba", "4a", 0, 0.2738, 0.1776], ["As", "4a", 0, 0.3849, 0.7615]], "relaxed_in": "r²SCAN+rVV10", "starting_structure": "a calculated one from the Alexandria database"}, "values": {"magnetic_order": "antiferromagnetic", "kind_of_order_is_decided_in_this_method": true, "net_moment_μB_per_formula_unit": 0.0, "site_moments_μB": {"Ba2": [0.08, -0.08]}, "list_of_orders": [{"order": "the ground state's order", "energy_meV_per_magnetic_atom": -75}, {"order": "parallel spins", "energy_meV_per_magnetic_atom": 0}, {"order": "no moments", "energy_meV_per_magnetic_atom": 40}]}, "ground_state": {"method": "r²SCAN+rVV10", "program": "dft", "energy_above_hull_meV_per_atom": 50}, "notes_on_the_results": {"notes": ["By their coarse meshes of k-points, the list's energies can be several meV off.", "Spins are parallel out to 4.58 Å, and opposed in half of the Ba2–Ba2 pairs at 7.50 Å and in all at 7.53 Å. The spins form alternating (101) layers, 2.0 Å apart.", "This is the lowest state found from seven collinear starts. The list's distances and energies, per magnetic atom, are from rougher runs with fewer k-points, on the structure relaxed from parallel spins. With the two compared states relaxed and with the full k-points, this state lies 77 meV per magnetic atom below parallel spins. Most of the moment lies outside the spheres of the atoms that count as magnetic, so these energies aren't couplings between those atoms' spins. In the list, the states at 0 and +40 are metals. The atoms that count as magnetic here are half of the Ba.", "In r²SCAN+rVV10, a gap as narrow as this crystal's is often half the real one, or less."]}}